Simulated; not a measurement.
{"formula": "NiRuPt2", "space_group": "I4/mmm", "property": "magnetic ground state among collinear orders", "method": {"name": "r²SCAN", "program": "dft", "known_error": "On metals of V to Ni other than oxides and halides in our tests, it told rightly whether a magnet has a net moment or is an antiferromagnet in 82 of 96, made strong magnets' net moments 14% too large on average, and gave moments to 13 of 22 that have no magnetic order. Its competing phases and elements may have used any of our builds. Put on one zero, their energies agreed within 0.13 meV per atom in nine of ten, but about one magnetic run in fifty ended in another state."}, "notes": ["The moments are spins alone, and a site's is that within a sphere whose radius is about 0.4 of its atom's shortest bond.", "The values with spin–orbit coupling rest on a further run, with no atom moved and the spins started along c. All the others leave it out.", "Plain r²SCAN's moments in the antiferromagnetic metals that we tested were about right where the measured ones are large, but 1 to 2 μB too high where those are about 2 μB or less. Plain r²SCAN also gives moments, small or large, to many metals that have no magnetic order."], "caution": "Some of these results are doubtful; see the notes after them.", "values": {"magnetic_order": "antiferromagnetic", "kind_of_order_is_decided_in_this_method": true, "net_moment_μB_per_formula_unit": 0.0, "site_moments_μB": {"Ni": [0.65, -0.65]}, "with_spin_orbit": {"sizes_of_spin_moments_μB": {"Ni": 0.61}}, "without_it_on_the_same_k_points": {"sizes_of_spin_moments_μB": {"Ni": 0.65}}, "list_of_orders": [{"order": "the ground state's order (spins opposed in half of the Ni–Ni pairs at 3.79 Å)", "energy_meV_per_magnetic_atom": -13.5}, {"order": "parallel spins (0.4 μB on Ru)", "energy_meV_per_magnetic_atom": 0}, {"order": "no moments", "energy_meV_per_magnetic_atom": 10.3}]}, "structure": {"cell": {"a": 3.79, "c": 7.636}, "sites": [["Ni", "2a", 0, 0, 0], ["Ru", "2b", 0, 0, 0.5], ["Pt", "4d", 0, 0.5, 0.25]], "relaxed_in": "r²SCAN", "starting_structure": "a calculated one from the Alexandria database"}, "ground_state": {"method": "r²SCAN", "program": "dft", "energy_above_hull_meV_per_atom": 86}, "notes_on_the_results": {"notes": ["By their coarse meshes of k-points, the list's energies can be several meV off.", "Spins are opposed in half of the Ni–Ni pairs at 3.79 Å and in half at 4.66 Å. The spins form alternating (101) layers, 3.4 Å apart.", "This is the lowest state found from 11 collinear starts. The list's distances and energies, per Ni, are from rougher runs with fewer k-points, on the structure relaxed from parallel spins. With the two compared states relaxed and with the full k-points, this state lies 10.1 meV per Ni below parallel spins. The list leaves out further states, from +10.6 up."]}}